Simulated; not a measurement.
{"material": "amorphous Sn₆₉Zn₂₅Ga₆ oxide", "nominal_atomic_percent": {"Ga": 2.21, "O": 63.24, "Sn": 25.37, "Zn": 9.19}, "how_its_cells_were_made": "The learned potential PET-MAD-S 1.6 cooled 6 melts of about 98 atoms (starting temperature 3300 to 4100 K) at 72 to 220 K/ps, with its pressure corrected to DFT's, to 45% of their starting temperature, and then to 300 K in a few ps. VASP, in r²SCAN+rVV10 without spin, then relaxed each glass's atoms and volume at 0 K. Springs kept the hot anions from pairing. So fast a quench leaves more disorder than a real glass has, and the composition may really crystallise or unmix.", "cell": "Number 4 of 6. One cell's values scatter about the glass's.", "atoms_in_the_cell": {"Ga": 2, "O": 62, "Sn": 25, "Zn": 9}, "structure": {"method": "A learned potential's quench, last relaxed in r²SCAN+rVV10 by our DFT code.", "cubic_cell_side_angstrom": 10.592, "positions_angstrom": {"Ga": [[0.65, 8.17, 5.2], [6.95, 4.28, 1.58]], "O": [[4.84, 8.99, 4.5], [3.52, 5.66, 5.99], [5.48, 3.55, 5.68], [7.39, 2.73, 0.45], [2.21, 3.93, 0.47], [10.06, 2.26, 1.21], [2.0, 7.99, 8.97], [9.92, 8.17, 10.26], [5.13, 3.75, 0.82], [4.93, 0.32, 7.42], [0.39, 4.69, 2.3], [8.43, 4.57, 2.8], [9.63, 10.04, 2.1], [6.15, 3.12, 3.16], [3.48, 1.56, 0.24], [2.51, 9.0, 1.35], [1.29, 9.1, 3.56], [8.35, 4.22, 5.76], [1.08, 4.31, 7.04], [7.12, 9.14, 7.33], [6.28, 3.62, 8.52], [5.91, 5.91, 1.98], [8.96, 0.86, 9.5], [7.86, 1.53, 6.82], [1.45, 1.32, 2.69], [8.35, 7.39, 2.19], [4.13, 9.82, 9.74], [3.17, 3.81, 3.26], [9.48, 7.31, 4.6], [5.83, 1.12, 4.87], [3.7, 6.39, 3.26], [5.93, 1.03, 9.62], [10.57, 1.52, 6.82], [10.14, 9.83, 5.21], [4.43, 0.91, 2.64], [8.93, 3.66, 8.45], [0.48, 5.6, 9.42], [6.68, 6.71, 5.01], [1.0, 2.38, 9.36], [2.4, 8.56, 5.91], [8.81, 1.82, 4.05], [9.97, 9.49, 7.8], [2.92, 2.99, 5.66], [3.55, 3.02, 8.3], [5.89, 8.58, 2.23], [6.9, 0.54, 1.8], [0.28, 3.52, 4.73], [0.93, 0.09, 10.52], [5.31, 7.52, 10.04], [2.9, 6.37, 0.72], [2.18, 0.38, 7.8], [8.75, 6.55, 7.73], [7.57, 9.73, 4.61], [1.17, 6.32, 4.3], [4.51, 8.26, 7.39], [6.08, 5.92, 7.59], [0.7, 7.04, 6.81], [7.6, 5.65, 0.03], [3.07, 0.58, 4.89], [7.38, 9.1, 10.28], [0.51, 7.2, 1.82], [3.35, 5.56, 8.54]], "Sn": [[10.44, 7.45, 8.56], [4.3, 2.39, 4.27], [1.47, 1.98, 0.76], [3.75, 1.08, 8.89], [4.71, 4.42, 7.33], [0.42, 9.06, 1.03], [7.59, 5.21, 8.69], [9.95, 3.4, 6.65], [1.88, 4.17, 8.93], [2.03, 4.65, 4.95], [9.79, 6.17, 2.96], [5.46, 7.15, 3.58], [7.56, 2.14, 8.94], [3.42, 8.07, 10.4], [7.19, 2.68, 4.96], [3.91, 9.82, 6.11], [9.9, 3.12, 2.97], [2.76, 7.09, 7.27], [6.94, 7.48, 0.74], [6.05, 10.31, 3.41], [8.56, 10.23, 6.39], [5.95, 9.45, 8.96], [0.24, 0.54, 8.65], [3.82, 4.92, 1.7], [5.5, 1.76, 0.99]], "Zn": [[0.95, 5.63, 0.66], [8.4, 6.2, 5.79], [0.09, 0.24, 3.64], [2.2, 7.49, 2.9], [8.65, 0.82, 0.92], [8.73, 8.85, 3.43], [1.82, 1.5, 6.15], [2.74, 10.41, 2.97], [6.17, 7.58, 6.62]]}}, "density": {"method": "The volume that VASP's r²SCAN+rVV10 gave after the learned potential's quench.", "known_error": "It was 4% from the measured density (root mean square) in 45 oxide glasses and dense films.", "g_per_cm3": 6.55}, "thermal_conductivity": {"method": "Calculated by the harmonic theory of Allen and Feldman, in r²SCAN+rVV10 without spin, by our plane-wave PAW DFT code. That relaxed the cell's atoms again at its volume, to 0.003 eV/Å, and found its force constants by perturbation theory, at 500 eV and Γ. They were interpolated to 4×4×4 wavevectors, with the long-ranged forces of the Born charges. A mode's diffusivity sums its couplings to the others by the heat flux, and we gave that sum's delta function a Gaussian's standard deviation of 1.1 meV, which is four spacings of the lower half of the modes. The modes have Bose–Einstein statistics, and the structure is frozen at every temperature. Anharmonicity, the long free paths of sound waves, any electrons' heat and a film's interfaces are left out.", "known_error": "It usually reads low, and it failed its check on films. For about 55 bulk oxide glasses at room temperature, it gave a median 0.8 of the measured value, and 0.65 to 1.1 for eight in ten. About a quarter of those were measured as diffusivities, which we multiplied by our own heat capacities. For 19 oxide and nitride films the median was 0.8 too, but that range was 0.5 to 1.6, and it predicted the changes between one laboratory's films no better than assuming none. In–Zn and In–Ga–Zn oxides read 0.45 to 0.75, and no oxide of Hf or Zr could be checked. Other temperatures are nearly unchecked, and the cold values can be much lower still, as Si₃N₄'s was at 100 K.", "at_300_k_w_per_m_k": 0.873, "along_x_y_and_z_at_300_k_w_per_m_k": [0.83, 0.907, 0.881], "by_temperature_w_per_m_k": {"100 K": 0.465, "150 K": 0.624, "200 K": 0.737, "250 K": 0.817, "300 K": 0.873, "400 K": 0.941, "500 K": 0.979, "600 K": 1.0}}, "dielectric_response": {"method": "Perturbation theory in r²SCAN+rVV10 by our DFT code, on a shifted 2×2×2 mesh, with the ions' part from the harmonic modes at Γ. One soft mode can dominate that part in a cell.", "known_error": "These weren't themselves checked against measurements. In 356 oxide cells both constants were a median 2% above those of a method in VASP, whose static constant erred by about 25% against measured oxides. That one was 1.6 to 1.8 times too high for five of nine films with much La or Zr, and only 0.4 to 0.6 of the four highest measured constants, those of Nb₂O₅, SrTa₂O₆, LaLuO₃ and a bismuth borate.", "electronic_dielectric_constant": 4.4, "static_dielectric_constant": 17.1, "mean_born_charges_e": {"Ga": 3.45, "O": -2.09, "Sn": 4.11, "Zn": 2.22}}, "notes_on_the_results": {"remarks": ["1 of the 6 melts showed Bragg peaks at first, and ended amorphous only when cooled again, faster."]}, "run_times": ["r²SCAN+rVV10 relaxation, perturbation theory with a field and Allen–Feldman sums in our DFT code (98 atoms): 668 s on 16 vCPUs (AMD EPYC)."]}